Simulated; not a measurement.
{"formula": "Cr3GeC2", "space_group": "P6_3/mmc", "property": "plasma frequency and Fermi velocity", "method": {"name": "r²SCAN", "program": "The DFT code and BoltzTraP2 26.3.1", "known_error": "In our tests on 28 metals, its plasma frequencies missed the measured ones by 13% in the median and were mostly too high, most of all in the magnets Fe and FeSn, at 1.7 and 2.6 times the measured."}, "notes": ["BoltzTraP2 interpolated the bands from 364 irreducible k-points. The sums over the Fermi surface are at 300 K, without spin–orbit coupling. The plasma frequency is Drude's, unscreened. All electrons are taken to have one mean free path λ, which isn't calculated. Correlations that make electrons heavier are left out.", "These are the figures of the magnetic order that is given, and can change much with that order.", "The remaining notes are on the crystal's structure and ground state.", "r²SCAN puts the magnetic metals Cr, Fe and Co too low in energy beside many of their compounds, so one that has been made can seem unstable, most of all where that element is among its competing phases.", "r²SCAN can give a metal moments that are too large, or that the real one lacks, and can choose the wrong order."], "values": {"plasma_frequency_eV": 3.53, "rms_fermi_velocity_1e5_m_per_s": 2.88, "resistivity_times_mean_free_path_1e-16_ohm_m2": 13.2, "lowest_plasma_frequency_eV": 2.87, "highest_plasma_frequency_eV": 3.81, "resistivity_times_mean_free_path_along_best_axis_1e-16_ohm_m2": 11.2, "resistivity_times_mean_free_path_along_worst_axis_1e-16_ohm_m2": 20.3, "spin_polarisation_of_current_percent": -11}, "structure": {"cell": {"a": 3.006, "c": 16.739}, "sites": [["Cr", "2a", 0, 0, 0], ["Cr", "4f", "1/3", "2/3", 0.1295], ["Ge", "2b", 0, 0, 0.25], ["C", "4f", "1/3", "2/3", 0.5721]], "relaxed_in": "r²SCAN", "starting_structure": "a calculated one from the Open Quantum Materials Database"}, "ground_state": {"method": "r²SCAN", "program": "dft", "energy_above_hull_meV_per_atom": 15, "magnetic_order": "ferrimagnetic"}, "notes_on_the_results": {"notes": ["The plasma frequency is 3.81 eV in the ab plane and 2.87 along c, with a root mean square of 3.53.", "The resistivity times λ is 11.2 × 10⁻¹⁶ Ω m² in the ab plane and 20.3 along c, with a harmonic mean of 13.2.", "The mean plasma frequency is 2.35 eV for the majority spin and 2.62 eV for the minority spin, which add in squares. In these sums the two spins have 0.29 and 0.33 states per eV and atom, with root-mean-square velocities of 2.82 and 2.93 × 10⁵ m/s. With one relaxation time, the current's spin polarisation is 11%, in favour of the minority spin."]}, "run_times": {"this_property": ["r²SCAN single point with band energies, 5 runs (12 atoms, 768 k-points, spin-polarised): from 10 s (bands at 156 k-points) to 31 s (bands at 320 k-points) on 16 vCPUs, summing to 91 s.", "BoltzTraP2, band interpolation and Boltzmann transport, 3 runs (12 atoms, 15 bands): from 8 s (54 irreducible k-points) to 8 s (364 irreducible k-points) on 4 vCPUs (Intel Xeon), summing to 24 s.", "Together these used 26 vCPU-minutes."]}}